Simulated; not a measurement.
{"formula": "SrBe3O4", "space_group": "P-62c", "property": "point defect", "of": {"defect": "O vacancy", "site": ["O", "2d", "2/3", "1/3", 0.25]}, "method": {"name": "HSE06 supercell at one k-point, with the atoms held where r²SCAN left them after a search in PBEsol, and corrected for its size", "program": "VASP 6.6.1, with our DFT code for the band gap and the permittivities, and pydefect 0.10.1 for the correction", "known_error": "Seven anion vacancies' levels were 0.5 eV from measured ones on average."}, "notes": ["The remaining notes are on the crystal's structure and ground state.", "The gap in r²SCAN is typically 20 to 30% too narrow, by our tests."], "caution": "Some of these results are doubtful; see the notes after them.", "values": {"host_band_gap_eV": 5.72, "stable_charges": [2, 1, 0], "further_charges_may_be_stable": true, "transition_levels": [{"charges": "+2/+1", "above_valence_band_eV": 3.34, "below_conduction_band_eV": 2.39}, {"charges": "+1/0", "above_valence_band_eV": 4.08, "below_conduction_band_eV": 1.65}]}, "structure": {"cell": {"a": 4.587, "c": 8.917}, "sites": [["Sr", "2c", "1/3", "2/3", 0.25], ["Be", "2a", 0, 0, 0], ["Be", "4f", "1/3", "2/3", 0.5711], ["O", "2d", "2/3", "1/3", 0.25], ["O", "6g", 0.3344, 0, 0]], "relaxed_in": "r²SCAN", "starting_structure": "a measured one from the Crystallography Open Database"}, "ground_state": {"method": "r²SCAN", "program": "our DFT code", "energy_above_hull_meV_per_atom": 0, "magnetic_order": "none"}, "notes_on_the_results": {"notes": ["Charges from +2 to 0 were calculated, in a supercell of 112 atoms whose images lie 10.0 Å apart. There, at one mean-value k-point, away from Γ, VASP relaxed eight defect structures with PBEsol, and then, with r²SCAN, the best at each charge that the defect held. A relaxation stops, often at its first step in the second functional, once it is predicted to gain under 4 meV more in the first or 8 meV in the second, and that gain is counted. One that runs out of steps may have up to 50 meV left. The size correction (after Kumagai and Oba) uses a static permittivity of 8.0 to 8.8 by axis. Of two sites it is on the one that is lowest at a charge of +2, by 1.00 eV in PBEsol. Its other charges were started only there, and on another site its levels may differ.", "VASP then ran HSE06 on three of the defect's structures and on the perfect cell, with the atoms held. Those are the states that were stable in r²SCAN or might become so, and the hybrid hasn't tested any other charge. The valence-band top is the perfect cell's highest level, moved by r²SCAN's step from its k-point to the true top, and the gap of 5.7 eV is HSE06's by our DFT code.", "As the Fermi level rises through the gap, the defect's charge goes from +2 to +1, then 0. (+2/+1) lies 3.34 eV above the valence-band top and 2.39 eV below the conduction-band bottom. (+1/0) lies 4.08 eV above the valence-band top and 1.65 eV below the conduction-band bottom. No negative state was found to be stable in the gap.", "Counting from the valence-band top, the study from r²SCAN's energies, in the same gap, has (+2/+1) at 3.33 eV; (+1/0) at 4.13 eV.", "At a charge of +2, its 2 nearest Be (at first 1.59 Å away) move about 0.3 Å outwards. At a charge of +1, with one unpaired electron and 53% of the atoms' spin on two Be, one Sr and two O, its 2 nearest Be (at first 1.59 Å away) move about 0.15 Å outwards. At a charge of 0, its 2 nearest Be (at first 1.59 Å away) move by under 0.05 Å on average.", "No run was made at a negative charge, since the search stops where PBEsol shows no level of the defect's own for more electrons, so such a state isn't ruled out.", "HSE06 often makes so wide a gap too narrow, by a few tenths of an eV or, in the widest, by over 2 eV, so levels may lie further from one edge or both than is given, and one just inside the true gap may be missed."]}, "run_times": {"this_property": ["Our DFT code, r²SCAN single point (16 atoms, 75 k-points): 10 s on 4 vCPUs (AMD EPYC).", "Our DFT code, HSE06 single point with band energies (16 atoms, 48 k-points, bands at 1 k-point): 12 s on 16 vCPUs (AMD EPYC).", "Our DFT code, r²SCAN single point with band energies (16 atoms, 196 k-points, bands at 4 k-points): 14 s on 4 vCPUs (Intel Xeon).", "Our DFT code, r²SCAN DFPT Γ-point phonons, permittivity and Born charges with their ground state (16 atoms, 75 k-points, further k-points of its own for the field's response): 21 s on 16 vCPUs (AMD EPYC).", "pydefect, finite-size charge corrections, 9 runs: 2 to 4 s each on 4 vCPUs, summing to 23 s.", "Its runs, timed or not, include those on the perfect crystal, and the semilocal search for the defect's structures."]}}